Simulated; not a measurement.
{"formula": "TaVC2", "space_group": "R-3m", "property": "altermagnetism and spin splitting", "method": {"name": "r²SCAN", "program": "dft", "known_error": "Its classing of a given order agreed with a second analysis for all 137 antiferromagnets in our tests, so it is as sure as the calculated order and structure."}, "notes": ["The values leave out spin–orbit coupling.", "The remaining notes are on the crystal's structure and ground state.", "r²SCAN can give a metal moments that are too large, or that the real one lacks, and can choose the wrong order."], "caution": "The crystal's structure or ground state is in some doubt; see the notes after the results.", "structure": {"cell": {"a": 3.074, "c": 14.85}, "sites": [["Ta", "3a", 0, 0, 0], ["V", "3b", 0, 0, 0.5], ["C", "6c", 0, 0, 0.2466]], "relaxed_in": "r²SCAN", "starting_structure": "a calculated one from the Alexandria database"}, "values": {"is_altermagnet": false, "largest_spin_moment_within_a_sphere_μB": 0.57}, "ground_state": {"method": "r²SCAN", "program": "dft", "energy_above_hull_meV_per_atom": 62, "magnetic_order": "antiferromagnetic"}, "notes_on_the_results": {"notes": ["In the calculated order, spins are opposed in 2/3 of the V–V pairs at 3.07 Å. The real crystal's pattern can be another.", "It isn't an altermagnet, since a translation takes one spin's atoms to the other's, which makes the two spins' bands the same at every k-point. None of the orders that were searched is one.", "The remaining notes are on the crystal's structure and ground state.", "In its magnetic order, a distortion strains the crystal by up to 0.2%, which is averaged out in the structure that is given."]}}